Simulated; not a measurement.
{"formula": "Mg2ZnCrN4", "space_group": "I-42m", "property": "piezoelectric response", "method": {"name": "r²SCAN, from the Berry phases and stresses of strained cells, the Born charges and the vibrations at Γ, at 0 K", "program": "dft", "known_error": "In our tests of r²SCAN on three crystals like wurtzite, d₃₃ was 2 to 20% from the measured one, and a soft crystal's coefficients, or those whose electrons' and atoms' parts largely cancel, can be much further off."}, "notes": ["The coefficients are the independent ones of one domain, in Voigt's notation, with x along a and y in the plane of a and b. e is for a held strain, and d for a free crystal. Both change sign in the inverted crystal."], "values": {"largest_longitudinal_e_C_per_m2": 0.66, "largest_longitudinal_d_pC_per_N": 4.0, "largest_shear_d_pC_per_N": 7.6, "size_of_hydrostatic_d_pC_per_N": 0.0, "largest_longitudinal_g_mV_m_per_N": 31.6, "largest_thickness_coupling_k2_percent": 1.4, "largest_shear_thickness_coupling_k2_percent": 3.2, "largest_clamped_film_e31f_C_per_m2": 0.61, "largest_harvesting_figure_GPa": 3.0, "e_C_per_m2": {"e14": -0.61, "e36": -0.49}, "d_pC_per_N": {"d14": -7.6, "d36": -5.4}, "elastic_constants_GPa": {"C11": 212, "C12": 112, "C13": 116, "C33": 210, "C44": 80.4, "C66": 89.9}}, "structure": {"cell": {"a": 4.562, "c": 9.011}, "sites": [["Mg", "4d", 0, 0.5, 0.25], ["Zn", "2a", 0, 0, 0], ["Cr", "2b", 0, 0, 0.5], ["N", "8i", 0.221, 0.221, 0.3895]], "relaxed_in": "r²SCAN", "starting_structure": "a calculated one from the Alexandria database"}, "ground_state": {"method": "r²SCAN", "program": "dft", "energy_above_hull_meV_per_atom": 37, "magnetic_order": "none"}, "notes_on_the_results": {"notes": ["The longitudinal e is largest in size along (x, y, z) = (0.58, 0.58, 0.58), at −0.66 C/m². Of that, +1.18 comes from the electrons with the atoms held, and −1.84 from the atoms' shifts.", "A plate's most nearly longitudinal thickness vibration has a coupling k² of up to 1.4%, with the plate's normal along (x, y, z) = (0.56, 0.56, 0.62). Along it, the static permittivity with the cell held is 13.7, and the stiffness against stretching is 258 GPa. A shear thickness vibration's k² is up to 3.2%, with the normal along the lattice's [110]. Its motion is along (x, y, z) = (0.00, 0.00, 1.00), with an e of 0.61 C/m² in size and a stiffness at zero field of 80.4 GPa. The static permittivity along that normal is 15.9.", "In a film that its substrate holds in the plane, the transverse coefficient e₃₁,f, which is the charge on its faces for a stretch in the plane, is up to 0.61 C/m² in size, with the film's normal along a. With that normal, e₃₁,f is −0.61 C/m² for a stretch along (x, y, z) = (0.00, 0.71, 0.71), against +0.61 for one across that. Of the −0.61, +1.10 comes from the electrons with the atoms held, and −1.71 from the atoms' shifts. The harvesting figure e₃₁,f²/ε is up to 3.0 GPa, with the normal along (x, y, z) = (0.58, 0.58, 0.58), where the film's relative permittivity is 14.1.", "In size, the largest longitudinal d is 4.0 pC/N, along (x, y, z) = (0.58, 0.58, 0.58). The largest voltage coefficient g of a plate with electrodes on its faces, which is d over the free crystal's permittivity, both along its normal, is 31.6 mV m/N, along (x, y, z) = (0.55, 0.55, 0.64). The largest shear coefficient of any cut is 7.6 pC/N in size, with the field along a, and the shear in the plane normal to the field. The crystal isn't polar, so an equal pressure on all sides gives no polarisation.", "The remaining notes are on the crystal's structure and ground state.", "At its size, the gap in r²SCAN is typically 20 to 40% too narrow, by our tests, and can be under half the real one."]}, "run_times": {"this_property": ["r²SCAN DFPT Γ-point phonons, permittivity and Born charges with their ground state (8 atoms, 147 k-points, further k-points of its own for the field's response): 16 s on 16 vCPUs (Intel Xeon).", "r²SCAN single point with Berry-phase polarisation, 5 runs (8 atoms, 8×8×8 k-mesh): 17 to 56 s each on 4 vCPUs (Intel Xeon), summing to 3.5 min.", "Together these used 18 vCPU-minutes."]}}